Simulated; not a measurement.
{"formula": "FrGa3Cl8", "space_group": "C2/m", "property": "relaxed structure and formation energy", "method": {"name": "r²SCAN+rVV10", "program": "dft", "known_error": "On compounds with a large volume per atom in our tests, it missed measured formation enthalpies by 0.06 eV per atom and volumes by 1.7% on average."}, "notes": ["A learned potential took the relaxation's first steps, and DFT finished it. No distortion of lower symmetry was looked for, except any that an order of spins or orbitals brings, so the crystal may be unstable against one.", "The values with spin–orbit coupling rest on a further run, with no atom moved. All the others leave it out.", "The hull is built from a list of measured and predicted phases of these elements, in the same method. Most of those were relaxed by a learned potential and then loosely by DFT, which in a few left the potential's cell as it was.", "A label such as Ga1 counts that element's sites, in the structure's order.", "The formation energy is relative to bcc Fr (a calculated form, as the solid has never been made), α-Ga and Cl₂ molecules.", "Our list of phases has no other structure of this formula, so none was compared.", "Nearly all the compounds of Fr from which the hull is built are copies of like elements' compounds, so a missing competing phase is likelier than usual.", "Francium has no stable isotope, so this crystal is radioactive.", "The gap of a halide in r²SCAN+rVV10 is typically 25 to 35% too narrow, by our tests."], "values": {"formation_energy_eV_per_atom": -1.493, "energy_above_hull_meV_per_atom": 49, "band_gap_eV": 4.36, "gap_is_direct": false, "least_direct_gap_eV": 4.47, "density_g_per_cm3": 3.16, "volume_Å3_per_atom": 31.38, "magnetic_order": "none", "formation_energy_with_spin_orbit_eV_per_atom": -1.492, "band_gap_with_spin_orbit_eV": 4.36, "least_direct_gap_with_spin_orbit_eV": 4.46, "dimensions_of_bonding": 3, "is_polar": false, "nearest_neighbours_Å": {"Ga–Cl": 2.17, "Fr–Cl": 3.54}, "neighbours": {"Fr": "10 Cl (4 at 3.54, 2 at 3.69 and 4 at 4.01 Å)", "Ga1": "6 Cl (2 at 3.05 and 4 at 3.06 Å)", "Ga2": "4 Cl (1 at 2.17 and 3 at 2.19 Å) [GaCl₄ tetrahedron, angles 108 to 116°]", "Cl1": "2 Ga at 2.17 and 3.05 Å (130° apart)", "Cl2": "1 Ga at 2.19 Å and 3 Fr (1 at 3.69 and 2 at 4.01 Å)", "Cl3": "2 Ga at 2.19 and 3.06 Å (112° apart) and 1 Fr at 3.54 Å"}, "lowest_mixture_of_other_formulas": [{"formula": "GaCl2", "space_group": "C2/m", "share_of_atoms": 0.5, "formation_energy_eV_per_atom": -1.258, "structure_is_by_analogy": true}, {"formula": "FrGaCl4", "space_group": "Pnma", "share_of_atoms": 0.5, "formation_energy_eV_per_atom": -1.826, "structure_is_by_analogy": true}], "energy_above_that_mixture_meV_per_atom": 49}, "structure": {"cell": {"a": 9.952, "b": 7.169, "c": 10.629, "beta": 96.63}, "sites": [["Fr", "2a", 0, 0, 0], ["Ga", "2c", 0, 0, 0.5], ["Ga", "4i", 0.4406, 0, 0.7246], ["Cl", "4i", 0.308, 0, 0.5474], ["Cl", "4i", 0.342, 0, 0.8982], ["Cl", "8j", 0.0711, 0.2534, 0.7295]], "relaxed_in": "r²SCAN+rVV10", "before_relaxation": {"source": "a guess, made by putting other elements into another crystal's structure, with its cell estimated from like compounds, by learned potentials and a fit to DFT's volumes", "space_group": "C2/m", "cell": {"a": 10.525, "b": 7.208, "c": 10.626, "beta": 95.22}, "sites": [["Fr", "2a", 0, 0, 0], ["Ga", "2c", 0, 0, 0.5], ["Ga", "4i", 0.4294, 0, 0.7295], ["Cl", "4i", 0.3056, 0, 0.554], ["Cl", "4i", 0.3356, 0, 0.905], ["Cl", "8j", 0.0559, 0.2537, 0.7312]]}}, "notes_on_the_results": {"notes": ["Through its 6 Cl, Ga1 shares corners with 6 Ga (Ga–Cl–Ga 112 to 130°). Through its 4 Cl, Ga2 shares corners with 3 Ga (Ga–Cl–Ga 112 to 130°). That count leaves out Fr.", "The GaCl₂ in the mixture lies 30 meV per atom below a measured form, which is in space group Pnna (COD 2107309).", "The relaxed crystal is itself among the listed phases, one built by analogy with a form of CsGa₃Cl₈.", "No moments survive from a start with parallel spins.", "The band gap is indirect, from the zone-boundary point k = (0.5, 0.5, −0.5) to a point near k = (0.35, 0, −0.07). The least direct gap lies at the zone-boundary point k = (0, 0, 0.5). Here k is in the reciprocal axes of the conventional cell."]}, "run_times": {"relaxation_and_ground_state": ["The learned potential PET-MAD, first guess at the structure, which DFT may not use (12 atoms): 15 s on 4 vCPUs (AMD EPYC).", "r²SCAN+rVV10 single point, 2 runs (12 atoms): 36 s (18 k-points) and 90 s (30 k-points, spin-polarised) on 4 vCPUs (Intel Xeon).", "r²SCAN+rVV10 relaxation, 2 runs (12 atoms): 28 s (108 k-points, 2 steps) and 2.0 min (30 k-points, 7 steps) on 16 vCPUs (Intel Xeon).", "r²SCAN+rVV10 single point with band energies, 2 runs (12 atoms, 30 k-points): 28 s (bands at 79 k-points) and 29 s (bands at 42 k-points) on 16 vCPUs (Intel Xeon).", "r²SCAN+rVV10 single point with band energies (12 atoms, 30 k-points, bands at 22 k-points): 69 s on 4 vCPUs (Intel Xeon).", "r²SCAN+rVV10+SOC single point with band energies (12 atoms, 18 k-points, bands at 12 k-points): 87 s on 16 vCPUs (Intel Xeon).", "Together these used 92 vCPU-minutes."]}}